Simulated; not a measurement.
{"material": "amorphous SiO₂/largely crystalline HfO₂ with an oxide layer of 75% Dy and 25% Ta", "family": "dipole layers between amorphous silica and largely crystalline hafnia", "design": {"dopant": "Dy", "codopant": "Ta", "share": 25}, "added_cations_1e14_per_cm2": {"Dy": 5.44, "Ta": 1.81}, "method": "Learned potentials made this structure. NEP89 quenched the two films, and PET-MAD relaxed them, and then, with every mass set to 25 u, melted the middle of the stack at 5000 K, held it at 3200 K for 4.5 ps, cooled it to 1400 K in 9 ps and then to 100 K, and relaxed it. r²SCAN in our DFT code at 500 eV (PAW, Γ point, dipole correction) then relaxed it for up to 12 steps, towards 0.12 eV/Å. Atoms tagged 0 stayed where the potentials put them, and those tagged 2 moved as one body. The undoped stacks' and crystalline oxides' values were calculated beforehand in our DFT code, with the same PAW files. A threshold shift is the vacuum step of a blank, which is the same stack with a layer of HfO₂, less this stack's. The learned potential is poor for open 4f shells, so it melted Y in place of Dy, and only the DFT relaxation tells the two apart. There Dy is trivalent, with its 4f electrons held in the core, so their levels are left out of the gap.", "check_against_measurements": "This method missed its check: for six elements, differences between mean shifts were 0.32 V off, where 0.25 was allowed and predicting no change gives 0.44. That supports a large change's direction, and not its size. The other quantities are unchecked. Measured with Dy alone, in other stacks: about −0.25 V from a 1 nm cap, of which an unknown share reached the interface (Van Elshocht et al., Journal of Vacuum Science and Technology B 27, 209, 2009).", "limits": "There is no silicon channel, gate metal or fixed charge, and the layer was put at the interface by hand. The potentials have no explicit long-range electrostatics. PET-MAD's energies favour large dipoles more than r²SCAN's do, so it probably exaggerates differences between layers. The slab's free faces can set its gap. The melt's height is fixed by an assumed volume for each oxide, which the added thickness mostly repeats.", "note": "This is one small glass. Its step scatters from glass to glass by 0.6 to 1.2 V, depending on the layer, so only the mean of many is a prediction. A state's shares are as our DFT code divides it among the atoms, and another division would give other shares.", "caution": "Some of these results are doubtful; see the notes after them.", "zero_of_the_shifts": "The blank only adds HfO₂ to HfO₂, which should shift nothing, yet its vacuum step lies 0.26 ± 0.05 V from that of the stack with no layer, for an unknown cause. So the zero of these shifts is unsure by about that much, and those from the blank were mostly more negative than the measured ones.", "threshold_shift_of_all_cells_V": {"mean": -0.302, "standard_error": 0.072, "cells": 127, "mean_from_the_stack_with_no_layer": -0.039}, "r2SCAN": {"vacuum_step_hafnia_less_silica_eV": -1.172, "slab_gap_eV": 3.991, "highest_filled_state_shares": {"O": 0.95, "Si": 0.0, "Hf": 0.03, "Dy": 0.01, "Ta": 0.0}, "lowest_empty_state_shares": {"O": 0.39, "Si": 0.0, "Hf": 0.48, "Dy": 0.0, "Ta": 0.12}, "threshold_shift_V": -0.472, "largest_force_left_eV_per_angstrom": 0.074, "dopants": {"Dy": {"effective_coordination_number": 5.07, "oxygen_bond_angstrom": 2.265, "share_of_its_oxygens_on_Si": 0.34, "share_of_its_oxygens_on_Hf": 0.62}, "Ta": {"effective_coordination_number": 5.39, "oxygen_bond_angstrom": 1.958, "share_of_its_oxygens_on_Si": 0.0, "share_of_its_oxygens_on_Hf": 0.73}}, "Si_O_Si_bridges": 43, "oxygens_on_one_Si": 10, "O_O_bonds": 0}, "structure_from_the_learned_potentials": {"cell_angstrom": [10.5, 10.5, 29.0], "elements": "O Si Si O O Si Si O O Si O O Si O O O O O Si O O O O O O O O O Si O O Si O O O Si Si O O O Si O O O Si O O Si O O Si Si Si O Si O O O O Si O O Si Si Si O Si Si O O O O O O Hf O Hf Hf O O O O Hf Hf O Hf O O O O O O Hf Hf O O Hf Hf O O Hf O O Hf Hf O O O O Hf Hf O O Hf O O Hf O O O O O Hf O O Hf O Hf O Hf O O O O Hf O O O Hf O O O O Hf O O O Dy Ta O O Dy O Dy O Dy Ta O O O O Dy O O O Dy", "tags": "0111010000010110100011110101010100000000111101111010001110010101110110011122112221212211122212112211221222211112112111221212121112222212112211211111111111111111111111", "positions_angstrom": [[0.079, 10.281, 7.519], [7.592, 2.998, 11.648], [7.041, 5.689, 10.65], [1.233, 3.556, 9.66], [1.404, 2.57, 7.315], [6.698, 3.269, 8.95], [5.028, 10.358, 6.883], [2.867, 2.865, 5.205], [10.083, 4.404, 7.538], [9.795, 4.608, 5.927], [2.537, 8.238, 8.287], [7.784, 2.673, 10.027], [1.362, 2.436, 5.693], [8.759, 9.204, 11.693], [4.48, 0.445, 10.907], [9.0, 10.304, 5.36], [7.871, 7.028, 10.357], [5.268, 10.115, 8.462], [1.043, 3.939, 8.115], [8.203, 4.44, 5.576], [8.647, 9.159, 9.043], [5.639, 6.138, 11.413], [1.663, 1.247, 10.986], [0.897, 9.294, 9.787], [4.459, 1.349, 6.579], [0.584, 9.986, 12.241], [0.972, 0.906, 5.303], [4.243, 8.257, 10.382], [0.024, 10.211, 5.881], [2.846, 7.795, 16.374], [4.045, 9.175, 6.35], [4.792, 2.112, 10.841], [6.815, 3.069, 7.359], [0.403, 8.743, 5.36], [2.076, 5.134, 7.72], [9.358, 0.05, 8.571], [3.682, 5.298, 7.942], [0.218, 3.483, 5.166], [10.279, 6.094, 5.477], [7.656, 1.917, 5.24], [4.179, 6.644, 10.746], [2.843, 8.727, 13.863], [7.71, 4.659, 11.698], [0.984, 3.707, 12.195], [0.621, 7.326, 6.1], [3.956, 5.63, 9.505], [5.957, 2.61, 11.888], [5.078, 9.639, 10.016], [6.529, 9.333, 10.587], [2.228, 7.192, 5.889], [9.862, 9.018, 12.891], [4.264, 2.882, 6.051], [7.805, 0.562, 6.105], [8.265, 0.832, 7.65], [0.572, 0.056, 10.713], [5.313, 2.499, 9.367], [6.676, 4.88, 9.283], [6.435, 10.212, 6.1], [4.238, 3.925, 7.308], [2.946, 7.431, 14.804], [4.31, 6.599, 7.188], [1.121, 6.747, 10.167], [3.308, 7.849, 6.898], [1.763, 2.909, 11.054], [1.124, 7.844, 9.014], [9.863, 0.806, 9.914], [7.058, 3.302, 5.788], [7.981, 8.651, 10.426], [3.289, 6.184, 12.0], [5.545, 3.432, 5.171], [0.199, 7.421, 7.684], [8.547, 2.391, 12.739], [9.684, 7.263, 20.2], [4.554, 5.615, 18.212], [4.162, 3.748, 22.308], [0.28, 3.751, 23.782], [3.233, 0.311, 18.37], [4.657, 5.118, 13.466], [5.578, 5.503, 21.825], [3.048, 5.498, 22.02], [2.722, 0.247, 23.83], [7.098, 5.027, 17.56], [6.826, 1.997, 23.408], [3.239, 7.203, 18.194], [8.3, 5.498, 22.02], [6.827, 8.997, 23.408], [4.401, 1.952, 18.323], [9.416, 9.348, 18.087], [7.025, 3.817, 19.86], [7.972, 7.246, 23.832], [5.531, 3.751, 23.78], [5.575, 2.001, 21.823], [7.7, 5.202, 15.59], [1.577, 8.996, 23.41], [4.294, 9.078, 18.214], [4.47, 3.772, 20.092], [1.577, 5.497, 23.411], [4.164, 7.248, 22.309], [1.639, 7.691, 19.254], [2.056, 5.467, 17.793], [1.577, 1.997, 23.408], [0.281, 0.251, 23.782], [10.356, 7.27, 16.517], [9.414, 3.748, 22.308], [9.413, 7.25, 22.308], [0.28, 7.252, 23.784], [0.326, 2.002, 21.825], [9.677, 3.644, 20.092], [9.569, 0.262, 20.221], [5.633, 8.895, 19.775], [6.001, 5.592, 19.604], [3.049, 8.997, 22.02], [9.583, 1.808, 18.12], [8.394, 3.622, 18.25], [7.972, 0.247, 23.831], [3.343, 3.843, 13.912], [0.374, 1.936, 19.729], [7.506, 10.417, 16.651], [2.722, 7.245, 23.833], [3.048, 2.0, 22.019], [6.838, 7.383, 19.418], [8.299, 8.999, 22.02], [0.592, 5.581, 16.061], [2.723, 3.747, 23.834], [9.442, 9.713, 14.252], [9.412, 0.249, 22.307], [6.976, 2.045, 18.052], [5.783, 2.068, 19.755], [6.904, 0.058, 19.6], [4.162, 0.249, 22.307], [5.53, 0.252, 23.781], [0.328, 5.502, 21.826], [8.299, 1.999, 22.018], [5.53, 7.251, 23.784], [0.126, 8.938, 19.69], [0.327, 9.001, 21.824], [7.47, 7.067, 15.331], [2.53, 1.158, 16.736], [6.827, 5.497, 23.41], [5.577, 9.001, 21.825], [1.518, 0.174, 19.357], [9.871, 4.852, 17.68], [7.973, 3.747, 23.833], [3.424, 3.885, 18.25], [10.241, 7.484, 12.933], [1.786, 6.3, 14.488], [6.195, 4.32, 14.543], [6.005, 2.336, 15.856], [8.256, 0.366, 18.26], [1.497, 1.514, 14.078], [8.168, 3.038, 15.96], [1.053, 5.995, 12.259], [4.353, 7.258, 20.176], [2.842, 0.157, 13.122], [4.103, 3.446, 16.396], [8.793, 8.58, 15.945], [2.724, 2.458, 15.251], [9.604, 4.952, 14.763], [4.235, 1.322, 14.523], [4.403, 0.289, 20.214], [3.428, 2.918, 11.189], [0.442, 5.534, 19.481], [1.793, 3.218, 19.242], [1.182, 3.509, 15.765], [4.366, 6.648, 14.572], [9.946, 2.752, 14.411]]}, "structure_after_r2SCAN": {"cell_angstrom": [10.5, 10.5, 29.0], "elements": "O Si Si O O Si Si O O Si O O Si O O O O O Si O O O O O O O O O Si O O Si O O O Si Si O O O Si O O O Si O O Si O O Si Si Si O Si O O O O Si O O Si Si Si O Si Si O O O O O O Hf O Hf Hf O O O O Hf Hf O Hf O O O O O O Hf Hf O O Hf Hf O O Hf O O Hf Hf O O O O Hf Hf O O Hf O O Hf O O O O O Hf O O Hf O Hf O Hf O O O O Hf O O O Hf O O O O Hf O O O Dy Ta O O Dy O Dy O Dy Ta O O O O Dy O O O Dy", "tags": "0111010000010110100011110101010100000000111101111010001110010101110110011122112221212211122212112211221222211112112111221212121112222212112211211111111111111111111111", "positions_angstrom": [[0.079, 10.281, 7.519], [7.602, 2.994, 11.584], [7.064, 5.694, 10.612], [1.217, 3.583, 9.663], [1.404, 2.57, 7.315], [6.688, 3.281, 8.933], [5.028, 10.358, 6.883], [2.867, 2.865, 5.205], [10.083, 4.404, 7.538], [9.795, 4.608, 5.927], [2.537, 8.238, 8.287], [7.789, 2.667, 9.97], [1.362, 2.436, 5.693], [8.816, 9.206, 11.644], [4.512, 0.454, 10.886], [9.0, 10.304, 5.36], [7.895, 7.03, 10.327], [5.268, 10.115, 8.462], [1.043, 3.939, 8.115], [8.203, 4.44, 5.576], [8.639, 9.158, 9.012], [5.659, 6.142, 11.368], [1.717, 1.221, 10.834], [0.869, 9.275, 9.738], [4.459, 1.349, 6.579], [0.661, 9.991, 12.167], [0.972, 0.906, 5.303], [4.262, 8.265, 10.358], [0.024, 10.211, 5.881], [2.795, 7.863, 16.171], [4.045, 9.175, 6.35], [4.797, 2.127, 10.807], [6.815, 3.069, 7.359], [0.403, 8.743, 5.36], [2.076, 5.134, 7.72], [9.358, 0.05, 8.571], [3.682, 5.298, 7.942], [0.218, 3.483, 5.166], [10.279, 6.094, 5.477], [7.656, 1.917, 5.24], [4.184, 6.654, 10.719], [2.979, 8.674, 13.626], [7.746, 4.654, 11.64], [0.939, 3.602, 12.174], [0.621, 7.326, 6.1], [3.969, 5.62, 9.496], [5.968, 2.636, 11.83], [5.107, 9.639, 10.005], [6.552, 9.333, 10.588], [2.228, 7.192, 5.889], [9.945, 9.043, 12.818], [4.264, 2.882, 6.051], [7.805, 0.562, 6.105], [8.265, 0.832, 7.65], [0.597, 0.051, 10.648], [5.301, 2.512, 9.331], [6.683, 4.893, 9.247], [6.435, 10.212, 6.1], [4.238, 3.925, 7.308], [3.023, 7.435, 14.635], [4.31, 6.599, 7.188], [1.124, 6.726, 10.147], [3.308, 7.849, 6.898], [1.768, 2.868, 11.014], [1.125, 7.825, 9.003], [9.863, 0.812, 9.905], [7.058, 3.302, 5.788], [8.002, 8.652, 10.406], [3.297, 6.187, 11.959], [5.545, 3.432, 5.171], [0.199, 7.421, 7.684], [8.555, 2.338, 12.64], [9.705, 7.222, 19.874], [4.6, 5.567, 17.881], [4.18, 3.703, 21.983], [0.298, 3.706, 23.458], [3.263, 0.226, 18.075], [4.748, 5.148, 13.361], [5.595, 5.458, 21.5], [3.065, 5.453, 21.695], [2.74, 0.202, 23.506], [7.212, 5.049, 17.25], [6.843, 1.952, 23.084], [3.284, 7.164, 17.938], [8.317, 5.454, 21.696], [6.844, 8.952, 23.084], [4.364, 1.888, 18.108], [9.401, 9.303, 17.782], [7.033, 3.772, 19.538], [7.989, 7.202, 23.507], [5.548, 3.706, 23.455], [5.592, 1.956, 21.498], [7.857, 5.152, 15.289], [1.594, 8.951, 23.085], [4.37, 9.024, 17.9], [4.488, 3.759, 19.78], [1.594, 5.452, 23.086], [4.181, 7.204, 21.985], [1.675, 7.665, 18.98], [2.105, 5.446, 17.537], [1.594, 1.952, 23.084], [0.298, 0.206, 23.457], [10.322, 7.172, 16.312], [9.431, 3.703, 21.984], [9.43, 7.205, 21.984], [0.298, 7.208, 23.46], [0.343, 1.957, 21.5], [9.693, 3.604, 19.778], [9.573, 0.228, 19.894], [5.681, 8.858, 19.463], [6.028, 5.554, 19.287], [3.066, 8.952, 21.696], [9.612, 1.76, 17.802], [8.432, 3.587, 17.94], [7.99, 0.202, 23.506], [3.437, 3.85, 13.715], [0.4, 1.896, 19.409], [7.509, 10.396, 16.323], [2.739, 7.2, 23.508], [3.066, 1.955, 21.694], [6.874, 7.34, 19.109], [8.316, 8.954, 21.695], [0.682, 5.538, 15.843], [2.74, 3.702, 23.509], [9.532, 9.777, 14.161], [9.43, 0.204, 21.982], [6.984, 2.026, 17.72], [5.804, 2.028, 19.442], [6.917, 0.036, 19.272], [4.179, 0.204, 21.983], [5.548, 0.208, 23.456], [0.345, 5.458, 21.501], [8.316, 1.954, 21.694], [5.547, 7.206, 23.459], [0.142, 8.898, 19.368], [0.344, 8.956, 21.5], [7.556, 6.982, 14.879], [2.642, 1.051, 16.41], [6.845, 5.452, 23.085], [5.595, 8.956, 21.501], [1.517, 0.134, 19.022], [9.949, 4.761, 17.383], [7.99, 3.702, 23.508], [3.466, 3.833, 17.946], [10.305, 7.508, 12.901], [1.886, 6.285, 14.312], [6.307, 4.266, 14.317], [6.185, 2.241, 15.5], [8.275, 0.34, 17.933], [1.641, 1.497, 13.817], [8.306, 3.027, 15.702], [1.044, 5.942, 12.224], [4.391, 7.215, 19.856], [2.986, 0.104, 12.904], [4.276, 3.325, 16.151], [8.782, 8.501, 15.694], [2.872, 2.416, 14.999], [9.79, 4.897, 14.438], [4.365, 1.281, 14.213], [4.42, 0.199, 19.911], [3.424, 2.912, 11.135], [0.466, 5.5, 19.189], [1.816, 3.169, 18.924], [1.356, 3.472, 15.57], [4.446, 6.625, 14.535], [10.147, 2.716, 14.127]]}, "notes_on_the_results": {"known_limit": "Where our DFT code holds a lanthanide's 4f shell in the core, it uses pslibrary's PAW files with an added f projector. That projector was set by agreement with VASP, so a repeat in VASP isn't wholly independent. "}, "run_times": ["melt and quench of 2 cells with the learned potential PET-MAD, 64 runs (166 atoms): 2,088 to 6,981 s each on 4 vCPUs (AMD EPYC, Intel Xeon).", "r²SCAN relaxation in our DFT code, 127 runs (166 atoms): 126 to 1,321 s each on 16 vCPUs (AMD EPYC, Intel Xeon).", "HSE06 single point in our DFT code, 4 runs (166 atoms): 553 to 970 s each on 16 vCPUs (AMD EPYC, Intel Xeon)."]}